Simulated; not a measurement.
{"formula": "Mg3Te2Se", "space_group": "Cc", "property": "point defect", "of": {"defect": "F on Te's site", "site": ["Te", "4a", 0.3851, 0.0843, 0.1393]}, "method": {"name": "HSE06 supercell at one k-point, with the atoms held where r²SCAN+rVV10 left them after a search in PBEsol, and corrected for its size", "program": "VASP 6.6.1, with our DFT code for the band gap and the permittivities, and pydefect 0.10.1 for the correction"}, "notes": ["Only the nearest neighbours are listed, so longer bonds may be left out.", "The remaining notes are on the crystal's structure and ground state.", "The gap in r²SCAN+rVV10 is typically 20 to 30% too narrow, by our tests.", "With spin–orbit coupling a gap in r²SCAN+rVV10 is usually too narrow, so it needn't be nearer the real one than the gap without."], "caution": "Some of these results are doubtful; see the notes after them.", "values": {"host_band_gap_eV": 3.2, "stable_charges": [1, -1], "further_charges_may_be_stable": true, "transition_levels": [{"charges": "+1/-1", "above_valence_band_eV": 2.49, "below_conduction_band_eV": 0.71}]}, "structure": {"cell": {"a": 7.672, "b": 13.301, "c": 7.658, "beta": 109.33}, "sites": [["Mg", "4a", 0, 0.0735, 0], ["Mg", "4a", 0.0055, 0.239, 0.5225], ["Mg", "4a", 0.0302, 0.416, 0.023], ["Te", "4a", 0.3851, 0.0843, 0.1393], ["Te", "4a", 0.3874, 0.254, 0.6392], ["Se", "4a", 0.3868, 0.4202, 0.1406]], "relaxed_in": "r²SCAN+rVV10", "starting_structure": "a calculated one from the Alexandria database"}, "ground_state": {"method": "r²SCAN+rVV10", "program": "our DFT code", "energy_above_hull_meV_per_atom": 18, "magnetic_order": "none"}, "notes_on_the_results": {"notes": ["Charges from +1 to −3 were calculated, in a supercell of 48 atoms whose images lie 11.7 Å apart. There, at one mean-value k-point, away from Γ, VASP relaxed 21 defect structures with PBEsol, and then, with r²SCAN+rVV10, the best at each charge that the defect held. A relaxation stops, often at its first step in the second functional, once it is predicted to gain under 4 meV more in the first or 8 meV in the second, and that gain is counted. One that runs out of steps may have up to 50 meV left. The size correction (after Kumagai and Oba) uses a static permittivity of 7.1. Of two sites it is on the one that is lowest at a charge of +1, by 0.78 eV in PBEsol. Its other charges were started only there, and on another site its levels may differ.", "VASP then ran HSE06 on three of the defect's structures and on the perfect cell, with the atoms held. Those are the states that were stable in r²SCAN or might become so, and the hybrid hasn't tested any other charge. The valence-band top is the perfect cell's highest level, moved by r²SCAN's step from its k-point to the true top, and the gap of 3.2 eV is HSE06's by our DFT code. These values leave out spin–orbit coupling, which narrows the ground state's gap by 0.19 eV.", "As the Fermi level rises through the gap, the defect's charge goes from +1 to −1. (+1/−1) lies 2.49 eV above the valence-band top and 0.71 eV below the conduction-band bottom. It takes more than one electron at once, but there the charge 0 lies 0.06 eV higher, so near that a negative U isn't shown.", "Counting from the valence-band top, the study from r²SCAN+rVV10's energies, in the same gap, has (+1/0) at 2.39 eV; (0/−1) at 2.46 eV.", "At a charge of +1, it has 2 Mg at 1.92 Å, where Te had 4 Mg at 2.78 Å (of which 2 Mg are now 4.05 to 4.41 Å away), and lies 1.1 Å off the site, and 2 Mg atoms have moved 0.7 to 0.8 Å away from the defect's site. At a charge of −1, it has 2 Mg at 1.90 Å, where Te had 4 Mg at 2.78 Å (of which 2 Mg are now 3.54 to 3.58 Å away), and lies 1.6 Å off the site.", "HSE06 often makes so wide a gap too narrow, by a few tenths of an eV or, in the widest, by over 2 eV, so levels may lie further from one edge or both than is given, and one just inside the true gap may be missed."], "on_the_method": {"known_error": "Twenty donors' levels were 0.13 eV from measured ones on average, but the eight deeper than 0.1 eV were 0.3 off and the worst 1.2."}}, "run_times": {"this_property": ["Our DFT code, r²SCAN single point, 2 runs (12 atoms): 9 s (3×3×3 k-mesh) and 24 s (5×5×5 k-mesh) on 4 vCPUs (AMD EPYC).", "Our DFT code, r²SCAN single point with band energies (12 atoms, 3×3×3 k-mesh, bands at 72 k-points): 13 s on 16 vCPUs (AMD EPYC).", "Our DFT code, r²SCAN single point with band energies (12 atoms, 3×3×3 k-mesh, bands at 13 k-points): 17 s on 4 vCPUs (AMD EPYC).", "Our DFT code, HSE06 single point with band energies (12 atoms, 20 k-points, bands at 2 k-points): 1.7 min on 16 vCPUs (AMD EPYC).", "Our DFT code, r²SCAN single point with band energies (12 atoms, 4×4×4 k-mesh, bands at 4 k-points): 24 s on 4 vCPUs (AMD EPYC).", "Our DFT code, r²SCAN DFPT Γ-point phonons, permittivity and Born charges with their ground state (12 atoms, 3×3×3 k-mesh, further k-points of its own for the field's response): 80 s on 16 vCPUs (AMD EPYC).", "pydefect, finite-size charge corrections, 24 runs: 2 to 3 s each on 4 vCPUs (AMD EPYC), summing to 55 s.", "Its runs, timed or not, include those on the perfect crystal, and the semilocal search for the defect's structures."]}}